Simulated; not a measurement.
{"material": "amorphous C₆₉H₃₁ at 1.988 g/cm³", "nominal_atomic_percent": {"C": 69.0, "H": 31.0}, "how_its_cells_were_made": "Learned potentials (NEPs) cooled 6 melts of about 129 atoms (starting temperature 4000 K) at 35 K/ps, at the stated density. Of several coolings of each, the amorphous one of lowest energy was annealed by the learned potential PET-MAD. The amorphous ones were 6 from NEP89. VASP, in r²SCAN+rVV10 without spin, then relaxed each glass's atoms at 0 K. Springs hindered gas molecules from forming while it was hot. The density is an input. So fast a quench leaves far more dangling bonds than a real film has, and the composition may really crystallise or unmix.", "cell": "Number 3 of 6. One cell's values scatter about the glass's.", "atoms_in_the_cell": {"C": 89, "H": 40}, "structure": {"method": "A learned potential's quench, last relaxed in r²SCAN+rVV10 by our DFT code.", "cubic_cell_side_angstrom": 9.749, "positions_angstrom": {"C": [[3.99, 0.05, 1.96], [0.74, 2.84, 6.36], [3.6, 7.82, 8.82], [5.61, 4.55, 6.65], [2.53, 4.31, 8.77], [9.66, 4.26, 3.99], [9.0, 6.89, 6.02], [0.34, 6.79, 6.87], [4.59, 8.65, 8.14], [2.62, 1.96, 2.97], [0.96, 9.19, 1.83], [1.27, 2.01, 7.39], [8.1, 9.69, 8.12], [5.37, 1.86, 4.27], [3.03, 0.53, 2.99], [7.79, 8.17, 0.28], [7.26, 9.44, 0.97], [1.66, 3.9, 0.1], [1.16, 4.44, 4.56], [3.64, 6.43, 8.58], [1.15, 9.63, 4.53], [4.9, 2.72, 3.26], [4.42, 0.95, 0.88], [7.3, 9.57, 2.45], [1.29, 6.62, 2.3], [9.22, 7.55, 4.72], [1.1, 7.86, 1.51], [5.42, 7.85, 1.25], [6.3, 0.5, 6.62], [8.41, 1.65, 6.41], [2.83, 8.96, 6.42], [6.69, 2.09, 4.77], [4.61, 0.81, 4.9], [7.13, 1.39, 5.91], [7.58, 5.63, 7.69], [6.64, 3.34, 8.52], [4.39, 5.96, 5.07], [1.19, 6.2, 9.23], [0.64, 5.04, 0.4], [2.49, 9.37, 5.16], [7.93, 4.24, 0.71], [2.67, 4.47, 6.36], [7.52, 3.04, 4.16], [7.18, 3.57, 2.9], [8.83, 5.47, 8.42], [9.05, 4.53, 9.54], [8.65, 8.66, 8.97], [6.61, 6.61, 5.66], [5.55, 5.78, 5.84], [0.51, 5.45, 1.83], [0.43, 1.15, 8.07], [6.74, 9.61, 7.79], [0.27, 8.58, 9.03], [1.17, 1.7, 2.8], [2.34, 5.18, 4.02], [1.41, 0.18, 3.04], [3.3, 5.18, 5.18], [9.4, 4.68, 2.64], [2.76, 2.19, 7.51], [6.91, 4.29, 7.35], [3.45, 0.27, 4.37], [4.49, 8.52, 2.05], [2.04, 6.53, 3.42], [1.49, 3.84, 5.76], [0.76, 0.47, 0.8], [9.59, 9.01, 4.96], [3.48, 2.99, 3.06], [4.16, 9.15, 6.87], [1.22, 7.66, 0.0], [7.76, 6.43, 6.43], [2.55, 8.33, 9.43], [2.95, 3.67, 7.64], [6.29, 8.5, 0.24], [8.88, 0.93, 7.52], [2.54, 5.72, 8.82], [0.21, 6.13, 8.1], [5.64, 3.6, 1.05], [8.17, 4.18, 2.08], [3.07, 4.41, 2.86], [5.85, 8.88, 8.61], [5.01, 0.24, 6.13], [1.64, 2.64, 0.51], [5.87, 3.38, 2.42], [9.22, 2.64, 5.81], [0.72, 1.86, 1.35], [0.66, 0.24, 9.2], [6.71, 3.82, 0.19], [5.68, 6.44, 1.58], [8.79, 3.37, 4.68]], "H": [[0.47, 2.15, 3.49], [8.22, 0.35, 2.72], [0.29, 7.03, 4.24], [7.37, 2.52, 8.48], [8.8, 9.65, 4.58], [2.47, 7.41, 3.89], [0.99, 0.9, 4.93], [4.57, 5.97, 8.3], [9.27, 3.56, 9.05], [6.45, 0.39, 2.81], [5.51, 6.23, 2.63], [2.25, 5.39, 6.8], [7.29, 8.6, 2.95], [3.89, 1.89, 0.96], [5.0, 5.8, 1.0], [3.94, 5.01, 2.64], [4.27, 0.54, 9.63], [5.48, 1.19, 0.93], [4.82, 4.54, 7.4], [6.88, 6.18, 8.35], [7.59, 3.81, 6.67], [2.1, 8.57, 7.1], [4.07, 7.9, 2.84], [3.22, 1.61, 8.3], [7.49, 0.61, 0.44], [8.38, 7.45, 4.04], [1.3, 7.12, 6.52], [2.42, 2.03, 0.11], [3.2, 1.86, 6.57], [5.35, 3.7, 6.01], [6.56, 7.38, 4.9], [8.16, 7.39, 0.93], [6.68, 6.13, 1.33], [4.66, 3.45, 0.63], [4.44, 6.68, 4.26], [9.45, 2.25, 1.32], [2.59, 9.38, 9.65], [5.67, 2.86, 8.36], [9.57, 9.16, 6.04], [2.43, 4.45, 1.99]]}}, "density": {"method": "It's an input.", "g_per_cm3": 1.99}, "pressure": {"method": "The static pressure at that density, in r²SCAN+rVV10 by our DFT code.", "known_error": "It was within 1.5 GPa of VASP's in 19 films. It depends on the quench, and isn't a prediction of a deposited film's stress.", "gpa": 7.7}, "thermal_conductivity": {"method": "Calculated by the harmonic theory of Allen and Feldman, in r²SCAN+rVV10 without spin, by our plane-wave PAW DFT code. That relaxed the cell's atoms again at its volume, to 0.003 eV/Å, and found its force constants by perturbation theory, at 500 eV and the k-point (¼, ¼, ¼). They were interpolated to 4×4×4 wavevectors. The long-ranged forces of the Born charges are left out in this cell, where the filled and empty levels at that k-point, which may be a defect's, lie within 0.5 eV, and the levels there are smeared by 0.05 eV. A mode's diffusivity sums its couplings to the others by the heat flux, and we gave that sum's delta function a Gaussian's standard deviation of 2.6 meV, which is four spacings of the lower half of the modes. The modes have Bose–Einstein statistics, and the structure is frozen at every temperature. Anharmonicity, the long free paths of sound waves, any electrons' heat and a film's interfaces are left out.", "known_error": "It failed its check, and can read far too low. For 17 films of silicon nitride, silicon and carbon at room temperature, it gave a median 0.7 of the measured value, and 0.4 to 1.0 for eight in ten. It told them apart no better than one constant does. Hydrogenated silicon came out at a third of the measured value, and a bulk diamond-like carbon at under a tenth. Three carbon films read 0.8 to 1.5 at room temperature, and 0.4 to 0.9 at 100 K.", "cautions": ["Some of these results are doubtful; see the notes after them."], "at_300_k_w_per_m_k": 1.32, "along_x_y_and_z_at_300_k_w_per_m_k": [1.48, 1.04, 1.43], "by_temperature_w_per_m_k": {"100 K": 0.409, "150 K": 0.673, "200 K": 0.917, "250 K": 1.13, "300 K": 1.32, "400 K": 1.61, "500 K": 1.81, "600 K": 1.94}, "notes_on_the_results": {"cautions": ["In this cell, halving or doubling the Gaussian changes the value at 100 K by 10%."]}}, "run_times": ["r²SCAN+rVV10 relaxation, perturbation theory and Allen–Feldman sums in our DFT code (129 atoms): 540 s on 16 vCPUs (AMD EPYC)."]}